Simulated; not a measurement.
{"formula": "SmTl3", "space_group": "Pm-3m", "property": "optical response and colour of a metal", "method": {"name": "r²SCAN", "program": "our DFT code", "known_error": "In our tests on 21 metals, its reflectance near 633 nm missed the measured one by 4 percentage points in the median, but by 19 to 28 in copper, TiN and AuAl₂, and in an earlier test by 38 in VN."}, "notes": ["The spectrum is that of independent particles, without local fields or spin–orbit coupling. The free electrons' damping isn't calculated, but taken as 0.1 eV. The transitions between bands are smeared by 0.1 eV, and their lifetimes, which would smooth peaks and dips, are left out.", "A reflectance is a flat surface's at normal incidence, and the colour is that of its mirror reflection in daylight. They and ε are means over polarisations. The film is free-standing and has that mean ε, and the sunlight is AM1.5G. The sphere is far smaller than the wavelength, and a value for a range is a mean over photon energy.", "The 4f electrons of Sm are held in the core, so every transition from or to them is missing.", "The lowest plasmon is taken as the first energy at which ε₁ rises through zero with an ε₂ under 2, or under 5 if that zero is sharp. The strongest peak of energy loss can lie far higher. Over 8 eV ε₁ often grazes zero, so the plasmon can be many eV wide, and another zero could have counted. Its energy hasn't been tested against measurement.", "The remaining notes are on the crystal's structure and ground state.", "Sm is calculated as trivalent, with its 4f electrons held in the core, so their moment and levels are left out. Its PAW file is pslibrary's, regenerated with an added f projector that was set by agreement with VASP.", "The ground state's values with spin–orbit coupling are our DFT code's without it, plus the changes that VASP finds in r²SCAN, since our DFT code can't add it with our PAW files that hold 4f electrons in the core."], "structure": {"cell": {"a": 4.762}, "sites": [["Sm", "1a", 0, 0, 0], ["Tl", "3c", 0, 0.5, 0.5]], "relaxed_in": "r²SCAN", "starting_structure": "a measured one from the Crystallography Open Database"}, "values": {"unscreened_plasma_energy_of_free_electrons_eV": 6.17, "lowest_plasmon_eV": 11.02, "interband_onset_eV": null, "reflectance_percent": {"450 nm": 61, "550 nm": 71, "633 nm": 73, "650 nm": 72}, "permittivity_at_633_nm": {"ε1": -18, "ε2": 21}, "interband_ε2": {"0.5 eV": 111, "0.75 eV": 55, "1 eV": 40, "1.25 eV": 34, "1.5 eV": 28, "2 eV": 19, "3 eV": 11, "5 eV": 5.7}, "plasmonic_quality_−ε1/ε2_at_633_nm": 0.85, "colour_CIELAB": {"L*": 88, "a*": -2, "b*": 7, "C*": 7}, "sunlight_absorbed_by_an_opaque_piece_percent": 26, "daylight_through_a_10_nm_film_percent": 23, "absorption_of_a_small_sphere_in_water_um2_per_um3": {"400 to 700 nm": 16, "700 to 1350 nm": 3.2}, "mean_interband_ε2_from_800_to_2500_nm": 47}, "ground_state": {"method": "r²SCAN", "program": "our DFT code", "energy_above_hull_meV_per_atom": 0, "magnetic_order_without_4f_moments": "none"}, "notes_on_the_results": {"notes": ["With the transitions between bands, the lowest plasmon lies at 11.02 eV, where the mean ε₁ rises through zero and ε₂, with the free electrons' part, is 0.43.", "The mean ε₂ of the transitions between bands is already over 1 at 0.3 eV, the lowest energy that is looked at, so no onset is given. A clear window, in which it stays under 1 just above the plasmon, is looked for only where the plasmon lies under 5 eV.", "The absorption of a small sphere of it in water has no strong, clear peak between 0.5 and 5 eV, but rises to 93 μm² per μm³ by 5 eV. The sphere's plasmon needs ε₁ near −3.5 and a small ε₂.", "The remaining notes are on the crystal's structure and ground state.", "An estimate puts this formula's other structure higher. It rests on a stored DFT result in VASP's r²SCAN+rVV10, shifted by a fit to the scale of our DFT code's r²SCAN. Only the shift depends on a structure that a learned potential relaxed.", "Spin–orbit coupling takes the ground state's density of states at the Fermi level from 0.47 to 0.57 per eV per atom."]}, "run_times": {"this_property": ["Our DFT code, r²SCAN single point with independent-particle optics (4 atoms, 9×9×9 k-mesh, 36 empty bands): 2.0 min on 4 vCPUs (AMD EPYC)."]}}